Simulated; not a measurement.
{"formula": "NaGdGeO4", "space_group": "Pnma", "property": "relaxed structure and formation energy", "method": {"name": "r²SCAN", "program": "dft", "known_error": "On oxides and halides in our tests, it missed measured formation enthalpies by 0.07 eV per atom and volumes by 1% on average. Its competing phases and elements may have used one too. Put on one zero, their energies agreed within 0.13 meV per atom in nine of ten, but about one magnetic run in fifty ended in another state."}, "notes": ["A learned potential took the relaxation's first steps, and DFT finished it. No distortion of lower symmetry was looked for, except any that an order of spins or orbitals brings, so the crystal may be unstable against one.", "The hull is built from a list of measured and predicted phases of these elements, in the same method. Most of those were relaxed by a learned potential and then loosely by DFT, which in a few left the potential's cell as it was.", "A label such as O1 counts that element's sites, in the structure's order.", "Our list of phases has no other structure of this formula, so none was compared.", "The gap in r²SCAN is typically 20 to 30% too narrow, by our tests.", "r²SCAN can choose the wrong magnetic order, or give one to a crystal that really has none."], "caution": "Some of these results are doubtful; see the notes after them.", "structure": {"cell": {"a": 11.53, "b": 6.533, "c": 5.291}, "sites": [["Na", "4a", 0, 0, 0], ["Gd", "4c", 0.2218, 0.25, 0.4998], ["Ge", "4c", 0.4047, 0.25, 0.0596], ["O", "4c", 0.0452, 0.25, 0.3179], ["O", "4c", 0.3922, 0.25, 0.7337], ["O", "8d", 0.1707, 0.5442, 0.7099]], "relaxed_in": "r²SCAN", "before_relaxation": {"source": "a calculated one from the Materials Project", "space_group": "Pnma", "cell": {"a": 11.639, "b": 6.603, "c": 5.361}, "sites": [["Na", "4a", 0, 0, 0], ["Gd", "4c", 0.2217, 0.25, 0.4979], ["Ge", "4c", 0.4036, 0.25, 0.0567], ["O", "4c", 0.0446, 0.25, 0.3222], ["O", "4c", 0.3906, 0.25, 0.7316], ["O", "8d", 0.1722, 0.5443, 0.708]]}}, "values": {"formation_energy_eV_per_atom": -2.634, "energy_above_hull_meV_per_atom": 0, "cohesive_energy_eV_per_atom": 5.54, "band_gap_eV": 4.28, "gap_is_direct": false, "least_direct_gap_eV": 4.34, "density_g_per_cm3": 5.28, "volume_Å3_per_atom": 14.23, "magnetic_order": "antiferromagnetic", "kind_of_order_is_decided_in_this_method": false, "net_moment_μB_per_formula_unit": 0.0, "dimensions_of_bonding": 3, "is_polar": false, "nearest_neighbours_Å": {"Ge–O": 1.73, "Gd–O": 2.25, "Na–O": 2.4}, "neighbours": {"Na": "6 O (4 at 2.40 and 2 at 2.51 Å) [NaO₆ octahedron, angles 70 to 110°]", "Gd": "6 O at 2.25 to 2.39 Å [GdO₆ octahedron, angles 69 to 114°]", "Ge": "4 O (1 at 1.73, 1 at 1.74 and 2 at 1.79 Å) [GeO₄ tetrahedron, angles 98 to 117°]", "O1": "1 Ge at 1.74 Å, 1 Gd at 2.25 Å and 2 Na at 2.40 Å", "O2": "1 Ge at 1.73 Å, 1 Gd at 2.32 Å and 2 Na at 2.40 Å", "O3": "1 Ge at 1.79 Å, 2 Gd at 2.30 and 2.39 Å and 1 Na at 2.51 Å"}, "shortest_distances_of_other_pairs_Å": {"Na–Ge": 3.05, "Gd–Ge": 3.14, "Na–Na": 3.27, "Na–Gd": 3.6, "Ge–Ge": 3.99}, "lowest_mixture_of_other_formulas": [{"formula": "Gd2GeO5", "space_group": "P2_1/c", "share_of_atoms": 0.571, "formation_energy_eV_per_atom": -3.094, "structure_is_from": "the Materials Project"}, {"formula": "Na2GeO3", "space_group": "Cmc2_1", "share_of_atoms": 0.429, "formation_energy_eV_per_atom": -1.948, "structure_is_from": "the Materials Project"}], "energy_above_that_mixture_meV_per_atom": -31}, "measured": ["Measured: saturation moment per atom 1.01 μB (polycrystal, in a saturating field, 0.4 K, saturation magnetisation in fields up to 7 T)."], "notes_on_the_results": {"notes": ["The lowest orders that were compared lie within 1 meV per magnetic atom of each other, so in this method the crystal would order only below about 10 K, if at all, unless other pairs of spins couple more strongly.", "Through its 6 O, Na shares edges with 2 Na, 2 Gd and 2 Ge, and corners with 4 Gd and 2 Ge. Through its 6 O, Gd shares edges with 2 Na and 1 Ge, and corners with 4 Na, 4 Gd (Gd–O–Gd 130°) and 4 Ge. Through its 4 O, Ge shares edges with 2 Na and 1 Gd, and corners with 2 Na and 4 Gd.", "The formation energy is relative to bcc Na, ferromagnetic hcp Gd, diamond Ge and O₂ molecules.", "The relaxed crystal is itself among the listed phases, one from the Materials Project, and the Materials Project or the COD lists a sample in its space group.", "The magnetic order is undecided, since the lowest states are too close to rank with confidence.", "The gap depends on the order: in r²SCAN and on the same k-points, another state, with a net moment of 3.5 μB per formula unit, has a gap that is 0.08 eV narrower.", "The band gap is indirect, from the zone-boundary point k = (0, 0, 0.5) to Γ. The least direct gap lies at Γ. Here k is in the reciprocal axes of the conventional cell."]}, "run_times": {"relaxation_and_ground_state": ["The learned potential PET-OMat, first guess at the structure, which DFT may not use (28 atoms): 10 s on 4 vCPUs (AMD EPYC).", "r²SCAN single point, 12 runs (28 atoms, spin-polarised): from 24 s (24 k-points, light settings) to 2.0 min (108 k-points) on 4 vCPUs, summing to 9.7 min.", "r²SCAN single point, 10 runs (spin-polarised, light settings): from 10 s (28 atoms, 24 k-points) to 24 s (56 atoms, 16 k-points) on 16 vCPUs (AMD EPYC), summing to 3.2 min.", "r²SCAN relaxation (28 atoms, 24 k-points, spin-polarised, 5 steps): 38 s on 4 vCPUs (AMD EPYC 9R45).", "r²SCAN single point with band energies, 2 runs (28 atoms, 108 k-points, spin-polarised): 2.5 min (bands at 8 k-points) and 3.7 min (bands at 54 k-points) on 4 vCPUs.", "Together these used 2.0 vCPU-hours."]}}